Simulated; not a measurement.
{"formula": "TlGaSiF6", "space_group": "P3m1", "property": "relaxed structure and formation energy", "method": {"name": "r²SCAN", "program": "our DFT code", "known_error": "On oxides and halides in our tests, it missed measured formation enthalpies by 0.07 eV per atom and volumes by 1% on average. Its competing phases and elements may have used any of our builds. Put on one zero, their energies agreed within 0.13 meV per atom in nine of ten, but about one magnetic run in fifty ended in another state."}, "notes": ["A learned potential took the relaxation's first steps, and DFT finished it. No distortion of lower symmetry was looked for, except any that an order of spins or orbitals brings, so the crystal may be unstable against one.", "The values with spin–orbit coupling rest on a further run, with no atom moved. All the others leave it out. In our tests on six compounds, our DFT code and VASP differed by 0.01 eV per atom on average in the coupling's effect on the formation energy.", "The hull is built from a list of measured and predicted phases of these elements, in the same method. Most of those were relaxed by a learned potential and then loosely by DFT, which in a few left the potential's cell as it was.", "Without spin–orbit coupling, which lowers free atoms of Tl, Pb, Bi and Po, the cohesive energy is too high.", "A label such as F1 counts that element's sites, in the structure's order.", "Our list of phases has no other structure of this formula, so none was compared.", "Without spin–orbit coupling, the gap in r²SCAN of a halide of Tl or Pb is typically about 10% too narrow.", "With spin–orbit coupling a gap in r²SCAN is usually too narrow, so it needn't be nearer the real one than the gap without."], "values": {"formation_energy_eV_per_atom": -2.744, "energy_above_hull_meV_per_atom": 61, "cohesive_energy_eV_per_atom": 4.4, "band_gap_eV": 5.04, "gap_is_direct": false, "least_direct_gap_eV": 5.08, "density_g_per_cm3": 4.99, "volume_Å3_per_atom": 15.4, "magnetic_order": "none", "formation_energy_with_spin_orbit_eV_per_atom": -2.72, "band_gap_with_spin_orbit_eV": 4.68, "least_direct_gap_with_spin_orbit_eV": 4.7, "dimensions_of_bonding": 3, "is_polar": true, "nearest_neighbours_Å": {"Si–F": 1.69, "Ga–F": 2.54, "Tl–F": 2.86}, "neighbours": {"Tl": "12 F (3 at 2.86, 6 at 2.98 and 3 at 3.42 Å)", "Ga": "9 F (3 at 2.54 and 6 at 2.83 Å)", "Si": "6 F (3 at 1.69 and 3 at 1.71 Å) [SiF₆ octahedron]", "F1": "1 Si at 1.71 Å, 1 Ga at 2.54 Å (Si–F–Ga 102°) and 2 Tl at 2.98 Å", "F2": "1 Si at 1.69 Å, 2 Ga at 2.83 Å and 2 Tl at 2.86 and 3.42 Å"}, "shortest_distances_of_other_pairs_Å": {"Ga–Si": 3.34, "Tl–Si": 3.78}, "lowest_mixture_of_other_formulas": [{"formula": "Tl2SiF6", "space_group": "Fm-3m", "share_of_atoms": 0.5, "formation_energy_eV_per_atom": -2.872, "structure_is_from": "the Materials Project"}, {"formula": "SiF4", "space_group": "I-43m", "share_of_atoms": 0.278, "formation_energy_eV_per_atom": -3.381, "structure_is_from": "the Materials Project"}, {"formula": "GaF3", "space_group": "R-3c", "share_of_atoms": 0.148, "formation_energy_eV_per_atom": -2.903, "structure_is_from": "the Materials Project"}, {"formula": "Ga", "share_of_atoms": 0.074}], "energy_above_that_mixture_meV_per_atom": 61}, "structure": {"cell": {"a": 5.634, "c": 5.041}, "sites": [["Tl", "1a", 0, 0, 0], ["Ga", "1b", "1/3", "2/3", 0.4694], ["Si", "1c", "2/3", "1/3", 0.6195], ["F", "3d", 0.5231, 0.4769, 0.8132], ["F", "3d", 0.8097, 0.1903, 0.4303]], "relaxed_in": "r²SCAN", "before_relaxation": {"source": "a calculated one from the Alexandria database", "space_group": "P3m1", "cell": {"a": 5.747, "c": 5.201}, "sites": [["Tl", "1a", 0, 0, 0], ["Ga", "1b", "1/3", "2/3", 0.4736], ["Si", "1c", "2/3", "1/3", 0.6068], ["F", "3d", 0.5242, 0.4758, 0.7986], ["F", "3d", 0.8088, 0.1912, 0.421]]}}, "notes_on_the_results": {"notes": ["Through its 12 F, Tl shares faces with 2 Tl, 3 Ga and 3 Si, edges with 3 Ga, and corners with 6 Tl and 3 Si. Through its 9 F, Ga shares faces with 3 Tl and 3 Si, edges with 3 Tl, and corners with 6 Ga. Through its 6 F, Si shares faces with 3 Tl and 3 Ga, and corners with 3 Tl.", "The formation energy is relative to hcp Tl, α-Ga, diamond Si and F₂ molecules.", "No moments survive from a start with parallel spins.", "The band gap is indirect, from H to a point near k = (0, 0.44, 0.44). The least direct gap lies at K. Here k is in the reciprocal axes of the conventional cell."]}, "run_times": {"relaxation_and_ground_state": ["The learned potential PET-MAD, first guess at the structure, which DFT may not use (9 atoms): 14 s on 4 vCPUs (AMD EPYC).", "Our DFT code, r²SCAN single point, 2 runs (9 atoms): 6 s (48 k-points) and 15 s (80 k-points, spin-polarised) on 4 vCPUs (Intel Xeon).", "Our DFT code, r²SCAN relaxation (9 atoms, 80 k-points, 7 steps): 16 s on 4 vCPUs (Intel Xeon).", "Our DFT code, r²SCAN relaxation (9 atoms, 384 k-points, 2 steps): 5 s on 16 vCPUs (AMD EPYC).", "Our DFT code, r²SCAN single point with band energies, 2 runs (9 atoms, 80 k-points): 11 s (bands at 32 k-points) and 19 s (bands at 75 k-points) on 4 vCPUs (Intel Xeon).", "Our DFT code, r²SCAN+SOC single point with band energies (9 atoms, 48 k-points, bands at 11 k-points): 12 s on 4 vCPUs (Intel Xeon).", "Our DFT code, r²SCAN+SOC single point with band energies (9 atoms, 48 k-points, with a search for the band edges over many further k-points): 10 s on 16 vCPUs (Intel Xeon).", "Together these used 10 vCPU-minutes."]}}